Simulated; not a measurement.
{"formula": "CaAs2O6", "space_group": "P-31m", "property": "point defect", "of": {"defect": "La on Ca's site"}, "method": {"name": "HSE06 supercell at one k-point, with the atoms held where r²SCAN left them after a search in PBEsol, and corrected for its size", "program": "VASP 6.6.1, with our DFT code for the band gap and the permittivities, and pydefect 0.10.1 for the correction", "known_error": "Twenty donors' levels were 0.13 eV from measured ones on average, but the eight deeper than 0.1 eV were 0.3 off and the worst 1.2."}, "notes": ["Charges from +1 to −1 were calculated, in a supercell of 72 atoms whose images lie 9.7 Å apart. There, at one mean-value k-point, away from Γ, VASP relaxed nine defect structures with PBEsol, and then, with r²SCAN, the best at each charge that the defect held. A relaxation stops, often at its first step in the second functional, once it is predicted to gain under 4 meV more in the first or 8 meV in the second, and that gain is counted. One that runs out of steps may have up to 50 meV left. The size correction (after Kumagai and Oba) uses a static permittivity of 7.0 to 11.1 by axis.", "This La has its usual valence at a charge of +1, so at −1 the last electrons may be trapped on the host's atoms beside it. Only the nearest neighbours are listed, so longer bonds may be left out.", "The remaining notes are on the crystal's structure and ground state.", "The gap in r²SCAN is typically 20 to 30% too narrow, by our tests."], "caution": "Some of these results are doubtful; see the notes after them.", "values": {"host_band_gap_eV": 5.71, "stable_charges": null, "transition_levels": [{"charges": "+1/-1", "above_valence_band_eV": null, "below_conduction_band_eV": null}]}, "structure": {"cell": {"a": 4.841, "c": 5.098}, "sites": [["Ca", "1a", 0, 0, 0], ["As", "2d", "1/3", "2/3", 0.5], ["O", "6k", 0.3769, 0, 0.2981]], "relaxed_in": "r²SCAN", "starting_structure": "a calculated one from the Materials Project"}, "ground_state": {"method": "r²SCAN", "program": "our DFT code", "energy_above_hull_meV_per_atom": 0, "magnetic_order": "none"}, "notes_on_the_results": {"notes": ["VASP then ran HSE06 on three of the defect's structures and on the perfect cell, with the atoms held. Those are the states that were stable in r²SCAN or might become so, and the hybrid hasn't tested any other charge. The valence-band top is the perfect cell's highest level, moved by r²SCAN's step from its k-point to the true top, and the gap of 5.7 eV is HSE06's by our DFT code.", "As the Fermi level rises through the gap, the defect's charge seems to go from +1 to −1. (+1/−1) isn't settled: at a charge of 0, the study in r²SCAN, with self-interaction taken out, traps its electron, and the hybrid binds it less than that study does, and by under 0.6 eV if at all, on a structure from that study. Whatever that state's energy, the charges +1 and −1 cross 5.29 eV above the valence-band top and 0.42 eV below the conduction-band bottom, so the donor level is at least that deep. The charge of −1 may not be stable at all, since the state at a charge of 0 may lie lower.", "Counting from the valence-band top, the study from r²SCAN's energies, in the same gap, has (+1/0) at 4.89 eV; (0/−1) unsettled at 5.54 eV. That study's energy at a charge of 0 isn't plain r²SCAN's, whose self-interaction tends to spread a carrier. The trapped electron's energy is taken from its orbital, as calculated in the same structure without that carrier. Not all of that study's levels are settled.", "At a charge of +1, it has 6 O at 2.41 Å, where Ca had 6 O at 2.37 Å. At a charge of −1, it has 6 O at 2.21 to 2.51 Å, where Ca had 6 O at 2.37 Å.", "With self-interaction taken out, the study in r²SCAN traps an electron 0.82 eV from the conduction-band bottom, at a charge of 0. Methods can differ by half an eV or more on such a carrier, even on one structure.", "Where La has a partly filled d or f shell, its levels are less sure, since its structures and spins are r²SCAN's, and a hybrid too can misplace such a shell. At a charge of −1 the extra electrons spread widely from each of the search's usual starting structures that settled in PBEsol, whose conduction band lies too low. So four distorted starting structures were relaxed again at a k-point where that band lies 0.56 eV higher. The lowest structure that kept those electrons localised was relaxed in r²SCAN at the usual k-point, and kept them there too.", "These further numbers aren't settled. A state at a charge of 0 isn't counted, since a carrier is bound less than in r²SCAN with its self-interaction taken out. If it is counted, then by HSE06's own states, at +1, 0 and −1, the metastable (+1/0) lies 0.05 eV below the conduction-band bottom.", "HSE06 often makes so wide a gap too narrow, by a few tenths of an eV or, in the widest, by over 2 eV, so levels may lie further from one edge or both than is given, and one just inside the true gap may be missed."]}, "run_times": {"this_property": ["Our DFT code, r²SCAN single point (9 atoms, 5×5×5 k-mesh): 6 s on 4 vCPUs (AMD EPYC).", "Our DFT code, HSE06 single point with band energies (9 atoms, 4×4×4 k-mesh, bands at 4 k-points): 21 s on 16 vCPUs (AMD EPYC).", "Our DFT code, r²SCAN single point with band energies (9 atoms, 6×6×6 k-mesh, bands at 4 k-points): 7 s on 4 vCPUs (AMD EPYC).", "Our DFT code, r²SCAN DFPT Γ-point phonons, permittivity and Born charges with their ground state (9 atoms, 5×5×5 k-mesh, further k-points of its own for the field's response): 11 s on 16 vCPUs (AMD EPYC).", "pydefect, finite-size charge corrections, 15 runs: 2 to 3 s each on 4 vCPUs, summing to 32 s.", "Its runs, timed or not, include those on the perfect crystal, and the semilocal search for the defect's structures."]}}